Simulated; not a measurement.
{"formula": "SrLaRh", "space_group": "P3m1", "property": "plasma frequency and Fermi velocity", "method": {"name": "r²SCAN+rVV10", "program": "The DFT code and BoltzTraP2 26.3.1", "known_error": "In our tests on 28 metals, its plasma frequencies missed the measured ones by 13% in the median and were mostly too high, most of all in the magnets Fe and FeSn, at 1.7 and 2.6 times the measured."}, "notes": ["BoltzTraP2 interpolated the bands from 1680 irreducible k-points. The sums over the Fermi surface are at 300 K, without spin–orbit coupling. The plasma frequency is Drude's, unscreened. All electrons are taken to have one mean free path λ, which isn't calculated. Correlations that make electrons heavier are left out."], "structure": {"cell": {"a": 4.165, "c": 6.937}, "sites": [["Sr", "1a", 0, 0, 0], ["La", "1b", "1/3", "2/3", 0.4667], ["Rh", "1c", "2/3", "1/3", 0.2738]], "relaxed_in": "r²SCAN+rVV10", "starting_structure": "a calculated one from the Alexandria database"}, "values": {"plasma_frequency_eV": 2.07, "rms_fermi_velocity_1e5_m_per_s": 3.84, "resistivity_times_mean_free_path_1e-16_ohm_m2": 46.8, "lowest_plasma_frequency_eV": 2.02, "highest_plasma_frequency_eV": 2.17, "resistivity_times_mean_free_path_along_best_axis_1e-16_ohm_m2": 39.7, "resistivity_times_mean_free_path_along_worst_axis_1e-16_ohm_m2": 51.3}, "ground_state": {"method": "r²SCAN+rVV10", "program": "dft", "energy_above_hull_meV_per_atom": 129, "magnetic_order": "none"}, "notes_on_the_results": {"notes": ["The plasma frequency is 2.02 eV in the ab plane and 2.17 along c, with a root mean square of 2.07. On their own k-mesh, these sums have 0.39 states per eV and atom at the Fermi level.", "The resistivity times λ is 51.3 × 10⁻¹⁶ Ω m² in the ab plane and 39.7 along c, with a harmonic mean of 46.8."]}, "run_times": {"this_property": ["r²SCAN+rVV10 single point with band energies, 5 runs (3 atoms, 450 k-points): from 24 s (bands at 231 k-points) to 60 s (bands at 320 k-points) on 4 vCPUs (Intel Xeon), summing to 3.2 min.", "r²SCAN+rVV10 single point with band energies, 2 runs (3 atoms, 450 k-points): 13 s (bands at 604 k-points) and 29 s (bands at 1,680 k-points) on 16 vCPUs (Intel Xeon).", "BoltzTraP2, band interpolation and Boltzmann transport, 4 runs (3 atoms, 2 bands): from 2 s (94 irreducible k-points) to 12 s (1,680 irreducible k-points) on 4 vCPUs (AMD EPYC), summing to 21 s.", "Together these used 26 vCPU-minutes."]}}